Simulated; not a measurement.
{"reaction": "Mo(C2H4)(CO)5 → Mo(C2H4)(CO)4 + CO", "what": "Loss of CO from pentacarbonyl(ethylene)molybdenum as a neutral molecule, in the gas", "ligands": {"C2H4": "ethylene", "CO": "carbonyl"}, "about": "Each species is calculated as one uncharged molecule in vacuum, in its lowest form found, whatever its form in a real solid, liquid or vapour. Molecules are chosen to fill series, and some have never been made.", "series": ["Loss of CO from M(C2H4)(CO)5 as a neutral molecule, in the gas", "Loss of CO from Mo(CO)5Z (Z neutral) as a neutral molecule, in the gas"], "method": {"program": "The DFT code, in Gaussian basis sets, with all electrons and scalar relativity (X2C).", "structures": "Shapes, conformers and spins were searched with the learned potential OrbMol-v2. The lowest few of each spin were then relaxed in PBE0-D3(BJ), which also gave the harmonic vibrations. That used x2c-TZVPPall on C and H, and the energies' basis on other atoms.", "energies": "Single points on those structures, each with a search for lower electronic states, in x2c-TZVPPall (quadruple zeta from K on) with added diffuse functions, and with no counterpoise correction. Open shells are unrestricted, and so is a singlet where that lowers it. Each species has the spin that is lowest in ωB97M-V, which is the main method. ωB97M(2) is a double hybrid. Its second-order term can fail badly for a partly filled d shell, above all in the first row.", "CCSD(T)": "On restricted Hartree–Fock orbitals, in x2c-TZVPPall, plus MP2's change on going to x2c-QZVPPall with added diffuse functions. Hf to Hg instead have cc-pwCVTZ-PP and cc-pwCVQZ-PP, with core potentials. The valence is correlated, with any shells just under it, and the rest is frozen. It isn't extrapolated to a complete basis.", "thermal_terms": "An ideal gas at 1 bar, of rigid rotors with PBE0-D3(BJ)'s unscaled harmonic vibrations. The entropy of modes under about 100 cm⁻¹ is damped by Grimme's formula. Only one conformer counts, so entropies and free energies of floppy molecules are rough. All the methods share these terms, and the spin–orbit shift.", "charges_and_bond_orders": "Intrinsic charges and spin populations come from the DFT code's own form of intrinsic atomic orbitals, and bond orders are Wiberg–Mayer indices in similar orbitals.", "spin_orbit_coupling": "Its shift is that of self-consistent two-component PBE0, in a triple-zeta basis with spin–orbit core potentials on heavy atoms. A light degenerate radical has its first-order lowering instead, and a free F, Cl or Br atom has its hydride's shift plus that lowering (an atom's from the DFT code's built-in PBE atom)."}, "check_against_measurements": "On 25 measured binding enthalpies of neutral ligands (mostly CO on transition metals, and amines and ethers on group 13), ωB97M-V is off by a mean of 13 kJ/mol (12%), and misses the marks that were set beforehand. Its changes between like molecules are 52% off, and 23 of the 27 clear ones have the right sign. The other methods' mean errors are PBE0-D3(BJ) 14% (a miss), r²SCAN-D4 17% (a miss), ωB97M(2) 27% (a miss), CCSD(T) 9.9% on 18. CCSD(T)'s leaves out 2 cases with a free Cu atom or opposed spins, withheld by a rule made after this check showed that such values can be far off.", "check_of_the_search": "Of 139 random reactions that were searched again, with 2.5 times the effort and other random starts, 0 of 263 species and 2 of 32 saddles came out over 4 kJ/mol lower. The largest fall in a barrier was 41 kJ/mol (13%). The reaction enthalpies moved by a mean of 0.1 kJ/mol (0.04%). That leaves out 1 whose repeat hadn't ended.", "products_less_reactants": {"enthalpy_at_298_K_kJ_per_mol": {"ωB97M-V": 136.8, "PBE0-D3(BJ)": 147.6, "r²SCAN-D4": 153.5, "ωB97M(2)": 149.4, "CCSD(T)": 141.3}, "agreement": "The 5 values agree on its sign. They span 17 kJ/mol, or 12% of ωB97M-V's.", "its_parts_kJ_per_mol": {"ωB97M-V electronic energy": 144.0, "spin–orbit shift": -0.1, "PBE0-D3(BJ) zero-point energy": -9.3, "heating to 298 K": 2.2}, "PBE0-D3(BJ)_entropy_at_298_K_J_per_mol_K": 159, "ωB97M-V_Gibbs_energy_at_1_bar_kJ_per_mol": {"298 K": 89, "500 K": 56, "700 K": 23}, "D3(BJ)_dispersion's_part_of_PBE0's_value_kJ_per_mol": 7.8}, "the_broken_bond_in_PBE0-D3(BJ)": {"ligand": "CO", "distances_Å": {"Mo–C": 2.044}, "bond_order": 0.79, "relaxed_force_constant_N_per_m": 214, "ligand's_intrinsic_charge_e": -0.04, "ligand's_Bader_charge_e": -0.23, "electronic_energy_to_part_the_unrelaxed_fragments_kJ_per_mol": 189, "their_relaxation_afterwards_kJ_per_mol": {"the rest": -33, "the ligand": -1}}, "ceilings_on_the_rate": {"method": "A rough ceiling, as no path was searched: the equilibrium constant, times the rate at which the two products would rejoin if every collision of hard spheres 5 Å across did so, and at most kT/h. A barrier to rejoining, a change of spin or the need to line up makes the real rate lower, perhaps by powers of ten. It's the forward rate alone, in the high-pressure limit, so a small molecule at a reactor's pressure can be far slower, and a surface far faster. The rates aren't checked against measurements, and an error of 10 kJ/mol changes one 8-fold at 300 °C. The methods share their entropies, whose error can be tenfold too, and isn't in the spread.", "200 °C": {"log10_of_the_rate_per_s": {"ωB97M-V": 3.2, "PBE0-D3(BJ)": 2.0, "r²SCAN-D4": 1.3, "ωB97M(2)": 1.8, "CCSD(T)": 2.7}, "spread_across_methods_in_powers_of_ten": 1.8, "in_ωB97M-V": {"set_by": "the products' parting", "ΔH_kJ_per_mol": 136, "log10_of_the_prefactor_of_exp(−ΔH/RT)_per_s": 18.2}}, "300 °C": {"log10_of_the_rate_per_s": {"ωB97M-V": 5.8, "PBE0-D3(BJ)": 4.8, "r²SCAN-D4": 4.3, "ωB97M(2)": 4.7, "CCSD(T)": 5.4}, "spread_across_methods_in_powers_of_ten": 1.5, "in_ωB97M-V": {"set_by": "the products' parting", "ΔH_kJ_per_mol": 135, "log10_of_the_prefactor_of_exp(−ΔH/RT)_per_s": 18.1}}, "400 °C": {"log10_of_the_rate_per_s": {"ωB97M-V": 7.7, "PBE0-D3(BJ)": 6.8, "r²SCAN-D4": 6.4, "ωB97M(2)": 6.7, "CCSD(T)": 7.3}, "spread_across_methods_in_powers_of_ten": 1.3, "in_ωB97M-V": {"set_by": "the products' parting", "ΔH_kJ_per_mol": 134, "log10_of_the_prefactor_of_exp(−ΔH/RT)_per_s": 18.0}}}, "species": [{"species": "Mo(C2H4)(CO)5", "name": "pentacarbonyl(ethylene)molybdenum", "formula": "C7H4MoO5", "spin": "singlet", "spins_tried": ["singlet", "triplet", "quintet"], "starts_relaxed": {"by the learned potential": 38, "by DFT, until clearly higher": 5}, "in_PBE0-D3(BJ)": {"bonds_to_the_centre": [{"ligand": "C2H4", "count": 1, "binds": "by 2 of its 2 possible donor atoms", "distances_Å": {"Mo–C": [2.424, 2.424]}, "sum_of_those_bonds'_orders": 0.59, "ligand's_intrinsic_charge_e": -0.03}, {"ligand": "CO", "count": 4, "distances_Å": {"Mo–C": 2.044}, "bond_order": 0.79, "relaxed_force_constant_N_per_m": 214, "ligand's_intrinsic_charge_e": -0.04}, {"ligand": "CO", "count": 1, "distances_Å": {"Mo–C": 1.994}, "bond_order": 0.98, "relaxed_force_constant_N_per_m": 254, "ligand's_intrinsic_charge_e": -0.04}], "angles_degrees": {"C–Mo–C": [87, 90, 91, 174, 179], "C–Mo–C2H4": [90, 93, 180]}, "centre's_charge_e": {"intrinsic": 0.28, "Bader": 1.3}, "dipole_moment_D": 2.74, "highest_filled_level_eV": -6.65, "orbital_gap_eV": 5.07, "zero_point_energy_kJ_per_mol": 251.8, "entropy_at_298_K_J_per_mol_K": 503, "strongest_harmonic_infrared_bands_[cm⁻¹,km/mol]": [[389, 97], [636, 163], [2070, 3107], [2081, 2002], [2185, 176]], "atoms_Å": "Mo 0.000 0.000 0.000; C -2.013 -1.348 -0.085; C -1.193 -1.813 -1.081; H -2.825 -0.669 -0.312; H -2.075 -1.865 0.864; H -1.346 -1.507 -2.108; H -0.596 -2.703 -0.933; C 1.299 -0.619 -1.452; O 2.042 -0.941 -2.251; C 1.372 1.359 0.499; O 2.155 2.139 0.784; C -1.145 0.772 1.506; O -1.759 1.224 2.351; C 0.820 -1.336 1.308; O 1.289 -2.069 2.044; C -0.842 1.317 -1.313; O -1.300 2.065 -2.040"}}, {"species": "Mo(C2H4)(CO)4", "name": "tetracarbonyl(ethylene)molybdenum", "formula": "C6H4MoO4", "spin": "singlet", "spins_tried": ["singlet", "triplet", "quintet"], "starts_relaxed": {"by the learned potential": 46, "by DFT, until clearly higher": 5}, "in_PBE0-D3(BJ)": {"bonds_to_the_centre": [{"ligand": "C2H4", "count": 1, "binds": "by 2 of its 2 possible donor atoms", "distances_Å": {"Mo–C": [2.36, 2.36]}, "sum_of_those_bonds'_orders": 0.67, "ligand's_intrinsic_charge_e": -0.11}, {"ligand": "CO", "count": 2, "distances_Å": {"Mo–C": 2.034}, "bond_order": 0.81, "relaxed_force_constant_N_per_m": 213, "ligand's_intrinsic_charge_e": -0.05}, {"ligand": "CO", "count": 1, "distances_Å": {"Mo–C": 1.915}, "bond_order": 1.29, "relaxed_force_constant_N_per_m": 336, "ligand's_intrinsic_charge_e": -0.08}, {"ligand": "CO", "count": 1, "distances_Å": {"Mo–C": 1.983}, "bond_order": 1.04, "relaxed_force_constant_N_per_m": 250, "ligand's_intrinsic_charge_e": -0.06}], "angles_degrees": {"C–Mo–C": [86, 90, 168], "C–Mo–C2H4": [95, 108, 163]}, "centre's_charge_e": {"intrinsic": 0.35, "Bader": 1.26}, "dipole_moment_D": 4.15, "highest_filled_level_eV": -6.47, "orbital_gap_eV": 3.94, "zero_point_energy_kJ_per_mol": 229.2, "entropy_at_298_K_J_per_mol_K": 464, "strongest_harmonic_infrared_bands_[cm⁻¹,km/mol]": [[458, 58], [669, 44], [2015, 1198], [2069, 2731], [2156, 317]], "atoms_Å": "Mo 0.000 0.000 0.000; C 0.689 1.742 1.435; C 1.171 0.566 1.969; H 1.338 2.386 0.850; H -0.206 2.209 1.825; H 0.669 0.077 2.793; H 2.203 0.274 1.807; C 0.539 -1.833 0.699; O 0.744 -2.887 1.079; C -1.777 -0.481 0.527; O -2.840 -0.756 0.871; C -0.282 -0.908 -1.740; O -0.419 -1.426 -2.751; C -0.862 1.621 -0.876; O -1.433 2.476 -1.367"}}, {"species": "CO", "name": "carbon monoxide", "formula": "CO", "smiles": "[C-]#[O+]", "spin": "singlet"}], "run_times": ["search over shapes, conformers and spins, with the learned potential OrbMol-v2, 3 runs (2 to 17 atoms): 11 to 184 s each on 4 vCPUs (AMD EPYC, Intel Xeon).", "PBE0-D3(BJ) relaxations and vibrations, in the DFT code, 2 runs (15 to 17 atoms): 725 to 1,450 s each on 8 vCPUs (AMD EPYC).", "single points in four functionals, with PBE0's charges and bond orders, in the DFT code, 2 runs (15 to 17 atoms): 172 to 324 s each on 8 vCPUs (AMD EPYC).", "PBE0-D3(BJ) relaxations and vibrations, in the DFT code (2 atoms): 6 s on 4 vCPUs (AMD EPYC).", "single points in four functionals, with PBE0's charges and bond orders, in the DFT code (2 atoms): 9 s on 4 vCPUs (AMD EPYC).", "PBE0 single points without and with spin–orbit coupling, in the DFT code, 2 runs (15 to 17 atoms): 14 to 15 s each on 8 vCPUs (AMD EPYC).", "CCSD(T) in a triple-zeta basis, and MP2 in a quadruple-zeta one, in the DFT code (17 atoms): 25 s on one H200.", "CCSD(T) in a triple-zeta basis, and MP2 in a quadruple-zeta one, in the DFT code (15 atoms): 681 s on 16 vCPUs (AMD EPYC).", "PBE0 single points without and with spin–orbit coupling, in the DFT code (2 atoms): 3 s on 4 vCPUs (AMD EPYC).", "CCSD(T) in a triple-zeta basis, and MP2 in a quadruple-zeta one, in the DFT code (2 atoms): 3 s on 4 vCPUs (AMD EPYC).", "PBE0-D3(BJ) single points of the two unrelaxed fragments, in the DFT code (15 atoms): 28 s on 8 vCPUs (AMD EPYC)."]}